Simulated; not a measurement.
{"formula": "Yb3GeO", "space_group": "Pnma", "property": "Bader charges", "method": {"name": "r²SCAN, with Bader's analysis of the density", "program": "our DFT code", "known_error": "In our tests on over 100 crystals, our DFT code's and VASP's mean charges of an element differed by 0.01 e in the median, and by about 0.3 e at most, in perchlorates, where our DFT code's match a calculation with all the electrons."}, "notes": ["A Bader charge is not an oxidation state: in a salt it's usually smaller, and in an alloy it also counts how the atoms share the space.", "Our own script averages the atoms' charges, and gives any maximum of the density on a bond between two like atoms of a non-metal or metalloid to those atoms.", "Electrons between the atoms, as in an electride, count as an atom's unless the density has a maximum there.", "The values leave out spin–orbit coupling.", "The remaining notes are on the crystal's structure and ground state.", "r²SCAN binds trivalent Yb too weakly, by about 0.6 eV for each Yb atom beyond its usual error, and divalent YbCl₂ by 0.4, in our tests against measurement."], "caution": "The crystal's structure or ground state is in some doubt; see the notes after the results.", "values": {"mean_charges_e": {"Yb": 1.26, "Ge": -2.27, "O": -1.51}, "mean_basin_volumes_Å3": {"Yb": 17.3, "Ge": 37.0, "O": 12.7}}, "structure": {"cell": {"a": 6.594, "b": 9.401, "c": 6.554}, "sites": [["Yb", "4c", 0.0056, 0.25, 0.048], ["Yb", "8d", 0.2108, 0.0244, 0.7105], ["Ge", "4c", 0.4731, 0.25, 0.993], ["O", "4a", 0, 0, 0]], "relaxed_in": "r²SCAN", "starting_structure": "a calculated one from the Materials Project"}, "ground_state": {"method": "r²SCAN", "program": "our DFT code", "energy_above_hull_meV_per_atom": 0, "magnetic_order": "none"}, "notes_on_the_results": {"notes": ["The remaining notes are on the crystal's structure and ground state.", "r²SCAN puts ytterbium's filled 4f states too high, which often closes a gap. In that functional the crystal's electrons nearly fill whole bands, so the real one may well be a semiconductor.", "Spin–orbit coupling takes the ground state's density of states at the Fermi level from 0.29 to 4.72 per eV per atom. So large a change may come from a sharp peak, and is then unreliable."]}, "run_times": {"this_property": ["Our DFT code, r²SCAN single point with Bader charges (20 atoms, 216 k-points): 54 s on 16 vCPUs (AMD EPYC)."]}}